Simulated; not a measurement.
{"formula": "YNi4Pd", "space_group": "F-43m", "property": "electric field gradients and quadrupole couplings", "method": {"name": "r²SCAN", "program": "our DFT code", "known_error": "In our tests on 74 crystals, none a known magnet or with a U, 83 quadrupole couplings lay typically 10% from the measured ones, but small ones can be far off, and in four salts with nearly degenerate d orbitals Fe's Mössbauer splittings were mostly 1.6 to 3 times too large."}, "notes": ["The gradients are for atoms at rest. Vzz is the tensor's principal value of largest size. A coupling is the size of eQVzz/h, for the isotope's tabulated quadrupole moment Q (Stone, IAEA, INDC(NDS)-0833, 2021).", "The gradient at Ni is less sure than the known error says. In our repeats of gradients over 0.3 × 10²¹ V/m² that passed our other checks, our DFT code's and VASP's sizes differed by over a quarter at 17 of 48 sites of Ni and 12 of 44 of Ir, against 4% of all others.", "The gradients are those of the magnetic state, whose order, uneven filling of the orbitals or slight distortion can give a site a gradient or an asymmetry that the structure's symmetry forbids. Where it makes a site's atoms differ, the largest is given. An NQR line leaves out the hyperfine field of that order, which would split it.", "The remaining notes are on the crystal's structure and ground state.", "r²SCAN can give a metal moments that are too large, or that the real one lacks, and can choose the wrong order."], "values": {"sites": {"Y": {"Vzz_1e21_V_per_m2": 0.0}, "Ni": {"Vzz_1e21_V_per_m2": 0.86, "asymmetry": 0.0, "Vzz_axis": "along ⟨111⟩", "isotope": "61Ni", "quadrupole_coupling_size_MHz": 3.39, "highest_NQR_line_MHz": 1.69}, "Pd": {"Vzz_1e21_V_per_m2": 0.0}}}, "structure": {"cell": {"a": 6.88}, "sites": [["Y", "4a", 0, 0, 0], ["Ni", "16e", 0.6237, 0.6237, 0.6237], ["Pd", "4c", 0.25, 0.25, 0.25]], "relaxed_in": "r²SCAN", "starting_structure": "a calculated one from the Open Quantum Materials Database"}, "ground_state": {"method": "r²SCAN", "program": "our DFT code", "energy_above_hull_meV_per_atom": 84, "magnetic_order": "ferromagnetic"}, "notes_on_the_results": {"notes": ["Among the atoms of Ni, Vzz lies along 4 different directions.", "By Löwdin's projections, Ni's d orbitals hold 8.84 electrons, and dxy + dx²−y² − (dxz + dyz)/2 − dz² is +0.16, with z along the axis of Vzz. These counts move charge from anions to cations, so they compare only between sites with like neighbours, and to about 0.03 electron. A positive imbalance makes Vzz more positive, but uneven p orbitals, which aren't counted, often outweigh it."]}, "run_times": {"this_property": ["Our DFT code, r²SCAN single point with electric field gradients (6 atoms, 17×17×17 k-mesh, spin-polarised): 86 s on 16 vCPUs (Intel Xeon).", "Our DFT code, r²SCAN single point with electric field gradients (6 atoms, 13×13×13 k-mesh, spin-polarised): 2.4 min on 4 vCPUs (Intel Xeon).", "Our DFT code, r²SCAN single point (6 atoms, 10×10×10 k-mesh, spin-polarised): 99 s on 4 vCPUs (Intel Xeon).", "Together these used 39 vCPU-minutes."]}}